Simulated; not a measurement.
{"conductor": "NbP (TaAs type)", "space_group": "I4_1md (109)", "shape": "a free-standing (112) film whose faces are the two unlike sides of one cut, with the upper ending in Nb", "atoms_in_the_bare_cut's_repeat": "Nb10P10", "cover_on_the_upper_face": "F", "nominal_thickness_nm_at_r²SCAN's_lattice": 1.09, "series": ["The (112) films of NbP (TaAs type) whose faces are the two unlike sides of one cut, with the upper ending in Nb, with F on the upper face", "Covers on the 1.09 nm (112) film of NbP (TaAs type) whose faces are the two unlike sides of one cut, with the upper ending in Nb"], "about": "The ballistic conductance counts the channels that are open along the current, with the atoms at rest. It's the most that this perfect periodic structure could pass, with ideal contacts, and isn't a resistivity: a real line conducts far less once it's longer than a mean free path, and roughness can scatter its surface's states most.", "method": "Plane-wave PAW DFT in VASP, in r²SCAN, PBEsol, RPBE and PBEsol+SOC, at 450 eV, with the datasets F, P and Nb_pv, about 13 Å of vacuum and no dipole correction. The structure is r²SCAN's, and in PBEsol and RPBE it's scaled evenly to that method's own bulk volume, without being relaxed again. PBEsol+SOC adds spin–orbit coupling to PBEsol's converged potential, without further self-consistency. The self-consistent run, which gives the work function, has a Gaussian smearing of 0.06 eV, and k-points that span 60 Å or more. In its fixed potential we took the bands and their slopes at 260 k-points in r²SCAN. Our own script then continued each level linearly across its cell of that mesh, found the chemical potential at 300 K, and averaged the number of open channels over the electrons' energies. The bulk's values are calculated likewise, along the same direction, with our tests' finer mesh and shorter step, which may still leave them a few per cent too high. The nominal thickness is that of a layer that holds the conductor's atoms at the bulk's mean volume for an atom. The adsorption energy is over the bare film and half of a molecule of F2, at 0 K and with no zero-point energy, so a negative one binds. 1 fΩ m² is 10⁻¹⁵ Ω m², and one quantum is 77.5 µS.", "structure_found_by": "It's a flat cut through the crystal. It keeps r²SCAN's bulk lattice along its plane, in the shortest repeat. PBEsol relaxed all its atoms, both as cut and from a shaken start with no symmetry. The shaken one ended no lower, to within 7 meV, so r²SCAN then relaxed the other. Longer repeats and other packings weren't searched, so it needn't be the lowest form, and a real film might reconstruct or break up. One F atom in each repeat was then set on the upper face at 6 places in turn, and the whole film was shaken and relaxed in PBEsol. Those ended up to 0.32 eV apart, and r²SCAN relaxed the lowest, in any symmetry that it nearly had and that cost it no energy. Other coverages, other orders and starts beneath the face weren't tried. The cover has one atom in each repeat of the bare film, or 3.4 per nm². It's perfectly ordered, so it changes the bands but scatters nothing. Its atoms lie 4.7 Å apart, in rows that are 6.2 Å apart and run at 0° to [1-10] and 90° to [11-1]. r²SCAN's relaxation has 0.1 eV of smearing, and k-points that span 40 Å or more. With those it also tried a start with parallel moments and one with mixed signs. The cell is 0.007 eV lower with moments, so it was relaxed again with them, and the other methods start from those. Each method's final run also started from larger moments, whose state is taken, with no further relaxation, if it's over 3 meV lower. Another magnetic order may be lower still. The bare film, with which it's compared, is magnetic.", "tests": "Our sums gave free electrons' exact conductance within 1% in one, two and three dimensions, but they can miscount at a node or a small gap, usually upwards, unless the mesh there is very fine. Several metals' bulk conductances are within about 1% of those that a second code, our DFT code, gave by another method, and CoSi's and CuAl2's within 3%. A finer mesh moved most tested bulks' by at most about 1%. In seven films, of Cu, Ru, Mo, NiAl, MoP, CoSi and NbAs, a cutoff of 600 eV, 5 Å more vacuum, denser k-points or a finer mesh for the bands moved r²SCAN's conductance by at most 1.1%, its excess energy by 0.4% and its work function by 0.03 eV (0.7%). ", "lab_check": "The conductance hasn't been checked against measurements. The work functions missed our check, on 24 clean faces of ten elements, in films of 1.5 nm or more, against Derry, Kern and Worth's recommended values (as arXiv:1902.07811 quotes them). On average r²SCAN's were 0.28 eV (5.9%) off, PBEsol's 0.20 eV (4.2%) and RPBE's 0.41 eV (8.7%), mostly too low, where our mark was 5%. Their changes between faces were 38 to 43% off, against a mark of 35%, though about 89% had the right sign.", "doubts": ["Some of these results are doubtful; see the notes after them."], "results": {"r²SCAN": {"ballistic_conductance_along": {"[1-10]": {"in_quanta_of_2e2_over_h_per_nm_of_width": 2.76, "per_area_of_the_cross_section_per_fOhm_m2": 0.196, "the_bulk's_per_fOhm_m2": 0.0623, "over_the_bulk's": 3.14, "over_the_bare_film's": 1.13, "quanta_with_the_chemical_potential_shifted_by_eV": {"-0.2": 1.46, "-0.1": 1.94, "+0.1": 2.86, "+0.2": 3.38}, "percent_in_the_up_spin": 63, "conductivity_over_the_bulk's_if_all_states_had_one_lifetime": 1.3}, "[11-1]": {"in_quanta_of_2e2_over_h_per_nm_of_width": 1.91, "per_area_of_the_cross_section_per_fOhm_m2": 0.135, "the_bulk's_per_fOhm_m2": 0.035, "over_the_bulk's": 3.87, "over_the_bare_film's": 0.641, "quanta_with_the_chemical_potential_shifted_by_eV": {"-0.2": 1.9, "-0.1": 2.09, "+0.1": 2.03, "+0.2": 2.55}, "percent_in_the_up_spin": 61, "conductivity_over_the_bulk's_if_all_states_had_one_lifetime": 2.15}}, "density_of_states_at_the_chemical_potential_per_eV_and_atom_of_the_conductor": 0.439, "the_bulk's_density_of_states": 0.0444, "mean_of_the_two_faces'_work_functions_eV": 4.46, "adsorption_energy_eV_per_atom": -4.92, "moments_in_the_atoms'_spheres_muB": {"least": -0.02, "most": 0.38, "sum": 0.52}}, "PBEsol": {"lengths_scaled_by": 0.9912, "ballistic_conductance_along": {"[1-10]": {"in_quanta_of_2e2_over_h_per_nm_of_width": 3.24, "per_area_of_the_cross_section_per_fOhm_m2": 0.231, "the_bulk's_per_fOhm_m2": 0.0672, "over_the_bulk's": 3.44, "over_the_bare_film's": 0.878, "quanta_with_the_chemical_potential_shifted_by_eV": {"-0.2": 1.84, "-0.1": 2.4, "+0.1": 3.71, "+0.2": 3.98}, "conductivity_over_the_bulk's_if_all_states_had_one_lifetime": 1.55}, "[11-1]": {"in_quanta_of_2e2_over_h_per_nm_of_width": 2.7, "per_area_of_the_cross_section_per_fOhm_m2": 0.193, "the_bulk's_per_fOhm_m2": 0.0378, "over_the_bulk's": 5.1, "over_the_bare_film's": 1.13, "quanta_with_the_chemical_potential_shifted_by_eV": {"-0.2": 1.84, "-0.1": 2.14, "+0.1": 2.52, "+0.2": 2.66}, "conductivity_over_the_bulk's_if_all_states_had_one_lifetime": 2.94}}, "density_of_states_at_the_chemical_potential_per_eV_and_atom_of_the_conductor": 0.475, "the_bulk's_density_of_states": 0.0478, "mean_of_the_two_faces'_work_functions_eV": 4.48, "adsorption_energy_eV_per_atom": -4.71, "moments_in_the_atoms'_spheres_muB": "none"}, "RPBE": {"lengths_scaled_by": 1.0047, "ballistic_conductance_along": {"[1-10]": {"in_quanta_of_2e2_over_h_per_nm_of_width": 3.08, "per_area_of_the_cross_section_per_fOhm_m2": 0.217, "the_bulk's_per_fOhm_m2": 0.0644, "over_the_bulk's": 3.37, "over_the_bare_film's": 0.87, "quanta_with_the_chemical_potential_shifted_by_eV": {"-0.2": 1.71, "-0.1": 2.01, "+0.1": 3.31, "+0.2": 3.94}, "percent_in_the_up_spin": 55, "conductivity_over_the_bulk's_if_all_states_had_one_lifetime": 1.45}, "[11-1]": {"in_quanta_of_2e2_over_h_per_nm_of_width": 2.41, "per_area_of_the_cross_section_per_fOhm_m2": 0.169, "the_bulk's_per_fOhm_m2": 0.0364, "over_the_bulk's": 4.65, "over_the_bare_film's": 1.05, "quanta_with_the_chemical_potential_shifted_by_eV": {"-0.2": 1.86, "-0.1": 1.97, "+0.1": 2.34, "+0.2": 2.8}, "percent_in_the_up_spin": 55, "conductivity_over_the_bulk's_if_all_states_had_one_lifetime": 2.58}}, "density_of_states_at_the_chemical_potential_per_eV_and_atom_of_the_conductor": 0.514, "the_bulk's_density_of_states": 0.0503, "mean_of_the_two_faces'_work_functions_eV": 4.3, "adsorption_energy_eV_per_atom": -4.39, "moments_in_the_atoms'_spheres_muB": {"least": -0.01, "most": 0.19, "sum": 0.26}}, "PBEsol+SOC": {"lengths_scaled_by": 0.9912, "ballistic_conductance_along": {"[1-10]": {"in_quanta_of_2e2_over_h_per_nm_of_width": 3.21, "per_area_of_the_cross_section_per_fOhm_m2": 0.229, "the_bulk's_per_fOhm_m2": 0.0602, "over_the_bulk's": 3.8, "over_the_bare_film's": 0.87, "quanta_with_the_chemical_potential_shifted_by_eV": {"-0.2": 1.89, "-0.1": 2.37, "+0.1": 3.69, "+0.2": 3.93}, "conductivity_over_the_bulk's_if_all_states_had_one_lifetime": 1.77}, "[11-1]": {"in_quanta_of_2e2_over_h_per_nm_of_width": 2.67, "per_area_of_the_cross_section_per_fOhm_m2": 0.191, "the_bulk's_per_fOhm_m2": 0.0344, "over_the_bulk's": 5.55, "over_the_bare_film's": 1.15, "quanta_with_the_chemical_potential_shifted_by_eV": {"-0.2": 1.84, "-0.1": 2.12, "+0.1": 2.49, "+0.2": 2.53}, "conductivity_over_the_bulk's_if_all_states_had_one_lifetime": 3.46}}, "density_of_states_at_the_chemical_potential_per_eV_and_atom_of_the_conductor": 0.477, "the_bulk's_density_of_states": 0.0472}}, "agreement_on_the_conductance_per_area": {"[1-10]": {"range_across_methods_as_percent_of_their_mean": 16, "it_is": "above the bulk's in every method"}, "[11-1]": {"range_across_methods_as_percent_of_their_mean": 33, "it_is": "above the bulk's in every method"}}, "inside_the_film": {"about": "In r²SCAN. The shares of the conductance along [1-10] weigh each state by its projections on the atoms' spheres, which favour d orbitals.", "layers": 10, "spacings_of_the_top_layers_in_the_bulk_and_here_A": [[0.363, 0.181], [1.827, 1.889], [0.363, 0.387]], "the_cover": {"atoms_per_nm2": 3.4, "height_over_the_conductor's_highest_atom_A": 1.41, "bonds_within_1.25_times_its_shortest_A": {"Nb": [2.16, 2.18]}, "percent_of_the_conductance": 0.7}, "percent_of_the_conductance_by_layer_from_the_top": [["Nb2", 29.6], ["P2", 1.9], ["Nb2", 12.5], ["P2", 0.7], ["Nb2", 10.6], ["P2", 0.7], ["Nb2", 10.6], ["P2", 0.7], ["Nb2", 30.3], ["P2", 1.8]]}, "structure_in_r²SCAN": {"repeat_A": [[4.7377, 0.0, 0.0], [0.0, 6.2069, 0.0]], "currents'_directions": {"[1-10]": [1.0, 0.0, 0.0], "[11-1]": [0.0, -1.0, 0.0]}, "atoms_A": [["P", 1.159, 5.776, 7.365], ["P", 2.475, 2.672, 7.365], ["Nb", 3.576, 0.473, 7.864], ["Nb", 0.059, 3.575, 7.865], ["P", 3.614, 4.906, 9.605], ["P", 0.017, 1.803, 9.609], ["Nb", 1.232, 5.797, 9.94], ["Nb", 2.4, 2.695, 9.94], ["P", 1.222, 4.011, 11.806], ["P", 2.406, 0.906, 11.803], ["Nb", 3.601, 4.899, 12.155], ["Nb", 0.028, 1.796, 12.16], ["P", 3.58, 3.118, 13.974], ["P", 0.039, 0.011, 13.978], ["Nb", 1.225, 3.992, 14.367], ["Nb", 2.39, 0.911, 14.36], ["P", 1.256, 2.199, 16.325], ["P", 2.395, 5.36, 16.181], ["Nb", 3.64, 3.207, 16.423], ["Nb", 0.045, -0.045, 16.444], ["F", -0.128, 4.536, 17.852]], "their_moments_muB": [0.0, 0.0, 0.03, 0.03, 0.0, 0.0, 0.0, 0.0, 0.0, 0.0, 0.0, 0.01, -0.01, 0.0, -0.01, 0.0, -0.02, -0.01, 0.37, 0.14, 0.0]}, "notes_on_the_results": {"doubts": ["It has moments in r²SCAN, unlike the bulk in these runs. r²SCAN tends to overestimate a metal's moments, so they may be too large or spurious.", "The methods differ by over half on the largest moment, which is part of their spread."]}, "run_times": ["r²SCAN relaxation of a bulk crystal, in VASP, 2 runs (4 atoms): 45 to 303 s each on 16 vCPUs (AMD EPYC, Intel Xeon).", "r²SCAN bands of a bulk crystal, in VASP (4 atoms): 7,764 s on 32 vCPUs (AMD EPYC).", "PBEsol relaxation of a bulk crystal, in VASP, 2 runs (4 atoms): 20 to 93 s each on 16 vCPUs (AMD EPYC).", "PBEsol bands of a bulk crystal, in VASP (4 atoms): 2,304 s on 32 vCPUs (AMD EPYC).", "RPBE relaxation of a bulk crystal, in VASP, 2 runs (4 atoms): 23 to 115 s each on 16 vCPUs (AMD EPYC).", "RPBE bands of a bulk crystal, in VASP (4 atoms): 3,705 s on 32 vCPUs (AMD EPYC).", "PBEsol bands with spin–orbit coupling of a bulk crystal, in VASP (4 atoms): 16,345 s on 32 vCPUs (Intel Xeon).", "PBEsol relaxation of a film, in VASP, 9 runs (20 to 21 atoms): 186 to 2,591 s each on 32 vCPUs (AMD EPYC, Intel Xeon).", "r²SCAN relaxation of a film, in VASP, 4 runs (20 to 21 atoms): 1,947 to 3,204 s each on 32 vCPUs (Intel Xeon).", "r²SCAN single point of a film, in VASP, 7 runs (20 to 21 atoms): 1,345 to 9,776 s each on 32 vCPUs (AMD EPYC, Intel Xeon).", "r²SCAN bands of a film, in VASP, 2 runs (20 to 21 atoms): 5,839 to 11,846 s each on 32 vCPUs (AMD EPYC, Intel Xeon).", "r²SCAN single point of a bulk crystal, in VASP (4 atoms): 1,030 s on 16 vCPUs (AMD EPYC).", "PBEsol bands of a film, in VASP, 2 runs (20 to 21 atoms): 2,132 to 4,971 s each on 32 vCPUs (AMD EPYC).", "PBEsol single point of a film, in VASP, 3 runs (20 to 21 atoms): 741 to 931 s each on 32 vCPUs (AMD EPYC, Intel Xeon).", "PBEsol single point of a bulk crystal, in VASP (4 atoms): 200 s on 16 vCPUs (Intel Xeon).", "RPBE bands of a film, in VASP, 2 runs (20 to 21 atoms): 3,518 to 4,937 s each on 32 vCPUs (AMD EPYC, Intel Xeon).", "RPBE single point of a film, in VASP, 3 runs (20 to 21 atoms): 709 to 1,183 s each on 32 vCPUs (AMD EPYC, Intel Xeon).", "RPBE single point of a bulk crystal, in VASP (4 atoms): 369 s on 16 vCPUs (AMD EPYC).", "PBEsol bands with spin–orbit coupling of a film, in VASP, 2 runs (20 to 21 atoms): 5,142 to 9,318 s each on 32 vCPUs (AMD EPYC, Intel Xeon).", "PBEsol relaxation of a film, in VASP, which ended unfinished, 2 runs (21 atoms): 3,365 to 3,716 s each on 32 vCPUs (AMD EPYC, Intel Xeon).", "r²SCAN relaxation of a molecule, in VASP, 2 runs (2 atoms): 22 to 31 s each on 16 vCPUs (AMD EPYC).", "r²SCAN single point of a molecule, in VASP (2 atoms): 42 s on 16 vCPUs (AMD EPYC).", "PBEsol relaxation of a molecule, in VASP, 2 runs (2 atoms): 6 to 47 s each on 16 vCPUs (AMD EPYC).", "PBEsol single point of a molecule, in VASP (2 atoms): 12 s on 16 vCPUs (AMD EPYC).", "RPBE relaxation of a molecule, in VASP, 2 runs (2 atoms): 8 to 17 s each on 16 vCPUs (AMD EPYC).", "RPBE single point of a molecule, in VASP (2 atoms): 12 s on 16 vCPUs (AMD EPYC)."]}